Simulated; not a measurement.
{"formula": "Y2SnTe4", "space_group": "C2/m", "property": "phonon spectrum", "method": {"name": "harmonic phonons by finite displacements in r²SCAN+rVV10", "program": "The DFT code for the forces and phonopy 4.13 for the interpolation, with our own scripts for the force constants and sums", "known_error": "In our tests of r²SCAN on insulators without moments, the highest optical frequency at Γ, without any longitudinal shift, was typically 1.3% from the measured one (91 crystals) and the entropy at 298 K 1.2% (62), with nine in ten within about 6 and 4%, but one soft polar mode was 30% too low."}, "notes": ["The force constants are from frozen waves at 6 distinct wavevectors, on a superlattice that is at least 8 Å across.", "The LO–TO splitting is from Born charges and ε∞ found by perturbation theory with r²SCAN.", "The optical frequencies at Γ are without the shift of the longitudinal modes.", "On a superlattice under 10 Å across the displacements may be off by 5% or more, since it has few of the long waves on which they rest.", "The sums over the modes are given whether or not the crystal survives to each temperature, and leave out anharmonicity and thermal expansion.", "An instability between the calculated wavevectors could be missed, as could a weak one to a uniform strain.", "The Debye temperature is that of a Debye spectrum with the same mean frequency, and can lie far from the usual one, which rests on the sound waves.", "The dispersion's lines are in the reciprocal axes of the conventional cell, and run from Γ up to the wave that doubles the primitive cell. A point with * is interpolated, which is least sure for the lowest branches, and can make a real mode imaginary. At ζ = 0 the longitudinal modes have their shift for that direction. On a superlattice under 10 Å across, a low mode with * can be off by half or more, as one was in our test of HfVGe.", "Wavevectors q are in the reciprocal axes of the conventional cell.", "The values leave out spin–orbit coupling.", "The remaining notes are on the crystal's structure and ground state.", "Without spin–orbit coupling, a narrow gap in r²SCAN+rVV10 of a compound of Sb, Te, Hg or Tl can be too wide as well as too narrow."], "values": {"has_imaginary_modes": false, "highest_frequency_cm-1": 196, "optical_frequencies_at_gamma_cm-1": [51, 59, 61, 67, 79, 79, 87, 89, 99, 104, 116, 119, 133, 135, 137, 150, 180, 181], "highest_longitudinal_frequency_at_gamma_cm-1": 196, "frequencies_at_zone_boundary_cm-1": {"q = (1, 0, 1/2)": [21, 23, 54, 55, 58, 60, 62, 67, 86, 94, 97, 100, 104, 117, 125, 133, 136, 151, 157, 172, 182], "q = (0, 0, 1/2)": [23, 39, 39, 40, 54, 60, 66, 71, 87, 91, 94, 100, 102, 113, 121, 135, 135, 153, 154, 178, 190], "q = (1, 0, 0)": [34, 39, 39, 42, 50, 58, 63, 73, 94, 95, 98, 98, 109, 120, 121, 134, 134, 140, 156, 172, 196], "q = (1/2, 1/2, 0)": [42, 47, 53, 61, 67, 71, 74, 80, 85, 94, 100, 101, 106, 115, 115, 144, 144, 146, 151, 165, 174], "q = (1/2, 1/2, 1/2)": [42, 46, 55, 60, 61, 63, 76, 82, 86, 93, 98, 100, 102, 117, 119, 135, 139, 144, 146, 174, 181]}, "dispersion_cm-1": {"(ζ, 0, 0)": {"ζ = 0": [0, 0, 0, 51, 59, 61, 78, 79, 80, 87, 99, 104, 111, 116, 133, 135, 136, 140, 150, 181, 194], "ζ = 1/4*": [11, 13, 16, 50, 58, 61, 74, 77, 82, 88, 99, 106, 109, 117, 133, 135, 135, 139, 151, 179, 195], "ζ = 1/2*": [21, 24, 31, 47, 55, 62, 66, 76, 86, 90, 99, 104, 110, 117, 130, 134, 135, 139, 154, 176, 195], "ζ = 3/4*": [29, 33, 42, 43, 50, 60, 63, 74, 92, 92, 99, 100, 110, 119, 125, 134, 134, 140, 156, 173, 195], "ζ = 1": [34, 39, 39, 42, 50, 58, 63, 73, 94, 95, 98, 98, 109, 120, 121, 134, 134, 140, 156, 172, 196]}, "(0, ζ, 0)": {"ζ = 0": [0, 0, 0, 56, 59, 61, 67, 79, 79, 89, 98, 99, 104, 116, 119, 135, 137, 150, 180, 180, 181], "ζ = 1/4*": [26, 34, 50, 60, 64, 72, 72, 79, 84, 94, 95, 95, 101, 112, 118, 140, 146, 150, 166, 166, 178], "ζ = 1/2*": [45, 50, 50, 62, 63, 72, 72, 82, 87, 91, 98, 104, 104, 112, 119, 144, 144, 148, 149, 168, 171], "ζ = 3/4*": [40, 48, 48, 50, 62, 70, 78, 83, 87, 90, 92, 106, 106, 115, 115, 141, 141, 149, 157, 166, 172], "ζ = 1": [34, 39, 39, 42, 50, 58, 63, 73, 94, 95, 98, 98, 109, 120, 121, 134, 134, 140, 156, 172, 196]}, "(0, 0, ζ)": {"ζ = 0": [0, 0, 0, 51, 59, 61, 76, 79, 79, 87, 93, 99, 104, 116, 120, 133, 135, 150, 168, 181, 194], "ζ = 1/8*": [11, 11, 21, 50, 54, 60, 75, 77, 83, 87, 93, 99, 102, 116, 121, 134, 135, 149, 167, 180, 193], "ζ = 1/4*": [20, 21, 39, 45, 49, 58, 72, 76, 87, 87, 93, 99, 100, 117, 121, 134, 135, 148, 163, 179, 192], "ζ = 3/8*": [24, 31, 39, 46, 54, 55, 68, 73, 87, 90, 93, 100, 101, 115, 121, 134, 135, 149, 159, 179, 190], "ζ = 1/2": [23, 39, 39, 40, 54, 60, 66, 71, 87, 91, 94, 100, 102, 113, 121, 135, 135, 153, 154, 178, 190]}}, "density_of_states": {"bin_width_cm-1": 10, "percent_of_modes": [0, 0, 2, 4, 8, 7, 8, 8, 9, 12, 6, 7, 2, 6, 8, 3, 4, 5, 1, 0]}, "mean_frequency_cm-1": 100, "mean_frequency_by_element_cm-1": {"Y": 127, "Sn": 74, "Te": 93}, "debye_temperature_of_the_mean_frequency_K": 192, "widest_gap_cm-1": 0, "zero_point_energy_meV_per_atom": 18.6, "vibrational_free_energy_meV_per_atom": {"50 K": 17, "100 K": 9, "200 K": -21, "298 K": -63, "600 K": -237, "1000 K": -528}, "vibrational_entropy_J_per_K_mol_atoms": {"50 K": 8.7, "100 K": 20.8, "200 K": 36.4, "298 K": 46.0, "600 K": 63.3, "1000 K": 76.0}, "isochoric_heat_capacity_J_per_K_mol_atoms": {"50 K": 13.6, "100 K": 20.7, "200 K": 23.7, "298 K": 24.4, "600 K": 24.8, "1000 K": 24.9}, "isochoric_specific_heat_at_298_K_J_per_g_K": 0.212, "mean_on_site_force_constant_N_per_m": {"Y": 96, "Sn": 45, "Te": 74}, "rms_displacement_along_one_axis_at_298_K_Å": {"Y": 0.115, "Sn": 0.138, "Te": 0.113}, "rms_displacement_along_one_axis_at_0_K_Å": {"Y": 0.044, "Sn": 0.048, "Te": 0.041}, "rms_displacement_by_axis_at_298_K_Å": {"Y": {"a": 0.127, "b": 0.107, "c": 0.105}, "Sn": {"a": 0.135, "b": 0.135, "c": 0.146}, "Te": {"a": 0.117, "b": 0.109, "c": 0.111}}}, "structure": {"cell": {"a": 16.38, "b": 4.383, "c": 7.599, "beta": 115.83}, "sites": [["Y", "4i", 0.2619, 0, 0.2768], ["Sn", "2a", 0, 0, 0], ["Te", "4i", 0.1236, 0, 0.4558], ["Te", "4i", 0.3628, 0, 0.0177]], "relaxed_in": "r²SCAN+rVV10", "starting_structure": "a calculated one from the Alexandria database"}, "ground_state": {"method": "r²SCAN+rVV10", "program": "dft", "energy_above_hull_meV_per_atom": 55, "magnetic_order": "none"}, "notes_on_the_results": {"notes": ["The zone's boundary is listed only where a wave doubles the cell. The softest mode there has 55% of its kinetic energy on Te, 25% on Y and 20% on Sn.", "The spectrum has no gap wider than 6 cm⁻¹."]}, "run_times": {"this_property": ["r²SCAN+rVV10 single point, 65 runs: from 9 s (7 atoms, 256 k-points) to 93 s (14 atoms, 128 k-points) on 16 vCPUs, summing to 33 min.", "r²SCAN DFPT permittivity and Born charges with their ground state (7 atoms, 96 k-points, further k-points of its own for the field's response): 28 s on 16 vCPUs (AMD EPYC).", "phonopy, phonon spectrum and thermal properties from given force constants (7 atoms): 2 s on 4 vCPUs (Intel Xeon).", "phonopy, phonon density of states from given force constants (7 atoms): 2 s on 4 vCPUs (Intel Xeon).", "phonopy, phonon dispersion from given force constants (7 atoms): 1 s on 4 vCPUs (Intel Xeon).", "Together these used 8.9 vCPU-hours."]}}